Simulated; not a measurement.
{"formula": "Cu2GeSe2S", "space_group": "Imm2", "property": "relaxed structure and formation energy", "method": {"name": "r²SCAN", "program": "dft", "known_error": "On compounds other than oxides and halides in our tests, it missed measured formation enthalpies by 0.06 eV per atom and volumes by 1.6% on average. Its competing phases and elements may have used one too. Put on one zero, their energies agreed within 0.13 meV per atom in nine of ten, but about one magnetic run in fifty ended in another state."}, "notes": ["A learned potential took the relaxation's first steps, and DFT finished it. No distortion of lower symmetry was looked for, except any that an order of spins or orbitals brings, so the crystal may be unstable against one.", "The hull is built from a list of measured and predicted phases of these elements, in the same method. Most of those were relaxed by a learned potential and then loosely by DFT, which in a few left the potential's cell as it was.", "In our tests the cohesive energies of 22 transition metals missed by 0.4 eV per atom on average, and a compound carries its elements' errors in proportion.", "The states at the Fermi level are averaged over about 0.1 eV.", "The formation energy is relative to fcc Cu, diamond Ge, trigonal Se and orthorhombic S₈.", "Our list of phases has no other structure of this formula, so none was compared.", "r²SCAN puts Cu's and Ag's filled d levels too high, so such a compound's gap is typically 0.6 to 1.1 eV too narrow, and can close."], "structure": {"cell": {"a": 3.915, "b": 11.573, "c": 5.416}, "sites": [["Cu", "4d", 0, 0.3425, 0], ["Ge", "2a", 0, 0, 0.0032], ["Se", "4d", 0, 0.1695, 0.2482], ["S", "2b", 0, 0.5, 0.248]], "relaxed_in": "r²SCAN", "before_relaxation": {"source": "a calculated one, made by putting other elements into a structure from the Materials Project or the Crystallography Open Database and relaxing it with the learned potential PET-OMat", "space_group": "Imm2", "cell": {"a": 3.949, "b": 11.634, "c": 5.525}, "sites": [["Cu", "4d", 0, 0.3434, 0], ["Ge", "2a", 0, 0, 0.0024], ["Se", "4d", 0, 0.1704, 0.2491], ["S", "2b", 0, 0.5, 0.2481]]}}, "values": {"formation_energy_eV_per_atom": -0.312, "energy_above_hull_meV_per_atom": 33, "cohesive_energy_eV_per_atom": 3.59, "band_gap_eV": 0.0, "states_at_fermi_level_per_eV_per_atom": 0.15, "unenhanced_sommerfeld_coefficient_mJ_per_K2_per_mol_of_atoms": 0.35, "density_g_per_cm3": 5.27, "volume_Å3_per_atom": 20.45, "magnetic_order": "none", "dimensions_of_bonding": 3, "is_polar": true, "nearest_neighbours_Å": {"Cu–S": 2.26, "Ge–Se": 2.37}, "neighbours": {"Cu": "1 S at 2.26 Å and 3 Se (2 at 2.39 and 1 at 2.41 Å) [CuSSe₃ tetrahedron, angles 106 to 113°]", "Ge": "2 Se at 2.37 Å and 2 S at 2.40 Å [GeSe₂S₂ tetrahedron]", "Se": "1 Ge at 2.37 Å and 3 Cu (2 at 2.39 and 1 at 2.41 Å)", "S": "2 Cu at 2.26 Å and 2 Ge at 2.40 Å"}, "shortest_distances_of_other_pairs_Å": {"Cu–Cu": 3.65, "Cu–Ge": 3.79, "Ge–Ge": 3.91}, "lowest_mixture_of_other_formulas": [{"formula": "Cu5Ge2Se7", "space_group": "C2", "share_of_atoms": 0.6, "formation_energy_eV_per_atom": -0.311, "structure_is_by_analogy": true}, {"formula": "Cu5Ge2S7", "space_group": "C2", "share_of_atoms": 0.333, "formation_energy_eV_per_atom": -0.427, "structure_is_by_analogy": true}, {"formula": "GeSe2", "space_group": "P2_1/c", "share_of_atoms": 0.05, "formation_energy_eV_per_atom": -0.317, "structure_is_from": "the Materials Project"}, {"formula": "Ge", "share_of_atoms": 0.017}], "energy_above_that_mixture_meV_per_atom": 33}, "notes_on_the_results": {"notes": ["No lower state came from starting with parallel spins.", "It has no gap, as the valence and conduction bands overlap, by at least 0.35 eV."]}, "run_times": {"relaxation_and_ground_state": ["The learned potential PET-MAD, first guess at the structure, which DFT may not use (6 atoms): 8 s on 4 vCPUs (AMD EPYC).", "r²SCAN single point, 5 runs (6 atoms): from 12 s (243 k-points, light settings) to 48 s (960 k-points) on 4 vCPUs (AMD EPYC), summing to 2.0 min.", "r²SCAN relaxation (6 atoms, 320 k-points, 6 steps): 35 s on 4 vCPUs (AMD EPYC).", "r²SCAN single point with band energies, 2 runs (6 atoms, 432 k-points): 18 s (bands at 307 k-points) and 31 s (bands at 1,011 k-points) on 16 vCPUs (AMD EPYC).", "r²SCAN single point with band energies, 2 runs (6 atoms, 432 k-points): 20 s (bands at 11 k-points) and 27 s (bands at 26 k-points) on 4 vCPUs (AMD EPYC).", "Together these used 27 vCPU-minutes."]}}